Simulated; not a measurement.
{"formula": "Cd3ZnS4", "space_group": "P-43m", "property": "point defect", "of": {"defect": "interstitial H"}, "method": {"name": "r²SCAN supercell at one k-point, searched from several starting structures in PBEsol, corrected for its size, and set against HSE06's band edges", "program": "VASP 6.6.1, with our DFT code for the band edges and the permittivity, and pydefect 0.10.1 for the correction", "known_error": "Hydrogen's levels were 0.07 eV from measured ones on average in eight semiconductors; formation energies were 0.5 eV off for Schottky and Frenkel pairs, nearly all in halides, and a like calculation of neutral oxygen vacancies was 0.8 eV off."}, "notes": ["Charges from +1 to −1 were calculated, in a supercell of 48 atoms whose images lie 10.0 Å apart. There, at one mean-value k-point, away from Γ, VASP relaxed ten defect structures with PBEsol, and then, with r²SCAN, the best at each charge that the defect held. A relaxation stops, often at its first step in the second functional, once it is predicted to gain under 4 meV more in the first or 8 meV in the second, and that gain is counted. One that runs out of steps may have up to 50 meV left. The size correction (after Kumagai and Oba) uses a static permittivity of 9.1.", "H₂ is taken as no richer than at 1000 K and 1 bar, and all else is at 0 K. Steam and hydrogen's other gaseous compounds are counted only as solids at 0 K, so in a crystal that hydrogen reduces easily the true formation energy is higher.", "Only its likeliest places were calculated, so a lower one may have been missed. Only the nearest neighbours are listed, so longer bonds may be left out.", "The remaining notes are on the crystal's structure and ground state.", "The gap in r²SCAN is typically 20 to 30% too narrow, by our tests."], "values": {"host_band_gap_eV": 2.33, "stable_charges": [1, -1], "transition_levels": [{"charges": "+1/-1", "above_valence_band_eV": 2.08, "below_conduction_band_eV": 0.26}], "formation_energy_with_fermi_level_at_valence_band_top_eV": {"+1": 0.11, "-1": 4.26}, "formation_energy_with_fermi_level_in_mid_gap_eV": 1.27, "growth_for_these_energies": {"favours_the_defect": "most", "chemical_potentials_from_elements_at_0_K_eV": {"H": -0.71}, "in_equilibrium_with": ["H₂ gas at 1000 K and 1 bar"]}}, "structure": {"cell": {"a": 5.753}, "sites": [["Cd", "3c", 0, 0.5, 0.5], ["Zn", "1a", 0, 0, 0], ["S", "4e", 0.2365, 0.2365, 0.2365]], "relaxed_in": "r²SCAN", "starting_structure": "a calculated one from the Materials Project"}, "ground_state": {"method": "r²SCAN", "program": "our DFT code", "energy_above_hull_meV_per_atom": 13, "magnetic_order": "none"}, "notes_on_the_results": {"notes": ["Aligned by the mean electrostatic potential, HSE06's valence-band top lies 0.40 eV below r²SCAN's, and its conduction-band bottom 0.20 eV above r²SCAN's, whose gap is 1.73 eV with the supercell's settings. Unless it is said below, a deep level stays put while those edges move, so its depth changes by that edge's shift.", "The level (+1/−1) takes more than one electron at once (negative U), and there the charge 0 lies 0.23 eV higher by a hydrogen-like estimate.", "At a charge of +1, it has 1 S at 1.35 Å, and one Zn atom has moved 0.8 Å away from it. At a charge of −1, it has 3 Cd at 2.06 Å."]}, "run_times": {"this_property": ["Our DFT code, r²SCAN single point (8 atoms, 54 k-points): 11 s on 4 vCPUs (Intel Xeon).", "Our DFT code, HSE06 single point (8 atoms, 54 k-points): 15 s on 16 vCPUs (AMD EPYC).", "Our DFT code, r²SCAN single point with band energies (8 atoms, 5×5×5 k-mesh, bands at 4 k-points): 6 s on 4 vCPUs (AMD EPYC).", "Our DFT code, r²SCAN DFPT Γ-point phonons, permittivity and Born charges with their ground state (8 atoms, 5×5×5 k-mesh, further k-points of its own for the field's response): 21 s on 16 vCPUs (AMD EPYC).", "pydefect, finite-size charge corrections, 14 runs: 2 to 3 s each on 4 vCPUs, summing to 32 s.", "Its runs, timed or not, include those on the perfect crystal, and any on an element, but not those behind its hull of competing phases."]}}